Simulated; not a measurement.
{"formula": "CsMoP2O7", "space_group": "P2_1/c", "property": "electronic permittivity and Born charges", "method": {"name": "HSE06 perturbation theory, with the ions held, on the structure from r²SCAN+U (U = 2.7 eV on Mo), in its magnetic order", "program": "dft", "known_error": "In our tests of HSE06 on 15 magnetic insulators, beside four in which it gave no value or didn't finish, the electronic permittivity was typically 6% from the measured one, and no crystal's mean error was much over 10%, except in two compounds of Eu, whose values were 20 and 51% too high, but no tested crystal had a moment on a 4d or 5d metal."}, "notes": ["The indices and the reflectance, at normal incidence, hold well below the gap and above the vibrations, and the polarisability is by Clausius and Mossotti's relation. A single permittivity is a mean over directions, and the single index and the reflectance follow from the mean electronic permittivity. The principal indices are listed lowest first, and the birefringence is their spread.", "Tensors have x along a and y in the plane of a and b, and a Born tensor is that of the atom at its site's listed position, with a row for each direction of the field. An element's sites are numbered in the structure's order.", "The structure's stability wasn't tested in HSE06.", "The remaining notes are on the crystal's structure and ground state.", "The gap in r²SCAN+U may be too narrow, but a U on Mo or W can also open a gap in a crystal that is really a metal.", "r²SCAN+U can choose the wrong magnetic order, or give one to a crystal that really has none."], "values": {"electronic_permittivity": 2.81, "refractive_index": 1.68, "principal_refractive_indices": [1.662, 1.681, 1.682], "birefringence": 0.02, "reflectance_below_the_gap": 0.064, "electronic_polarisability_Å3_per_formula_unit": 15.0, "electronic_permittivity_tensor": [[2.77, 0, 0.02], [0, 2.83, 0], [0.02, 0, 2.82]], "born_charges_e": [{"site": "Cs", "mean": 1.38, "tensor": [[1.45, -0.02, 0.14], [-0.02, 1.33, 0.1], [0.14, 0.11, 1.37]]}, {"site": "Mo", "mean": 3.61, "tensor": [[3.24, -0.13, 0.04], [0.23, 3.87, -0.12], [0.13, -0.04, 3.71]]}, {"site": "P1", "mean": 3.91, "tensor": [[3.61, 0.67, 0.14], [0.36, 3.93, 0.14], [-0.73, 0.02, 4.18]]}, {"site": "P2", "mean": 3.9, "tensor": [[4.1, -0.38, -0.25], [-0.65, 3.69, 0.21], [0.26, 0.36, 3.9]]}, {"site": "O1", "mean": -1.88, "tensor": [[-2.17, 1.04, -0.45], [1.05, -2.05, 0.48], [-0.21, 0.33, -1.42]]}, {"site": "O2", "mean": -1.82, "tensor": [[-1.4, -0.59, 0.01], [-0.39, -2.77, 0.35], [0.06, 0.37, -1.3]]}, {"site": "O3", "mean": -1.82, "tensor": [[-0.96, -0.09, 0.07], [-0.07, -1.03, -0.03], [0.25, 0.05, -3.47]]}, {"site": "O4", "mean": -1.8, "tensor": [[-2.7, -0.18, 0.74], [-0.07, -1.24, 0.11], [0.96, 0.12, -1.47]]}, {"site": "O5", "mean": -1.81, "tensor": [[-1.08, 0, -0.17], [0.01, -1.1, -0.19], [-0.47, -0.31, -3.25]]}, {"site": "O6", "mean": -1.88, "tensor": [[-2.45, -1.07, -0.32], [-1.16, -2.07, -0.16], [-0.36, -0.11, -1.12]]}, {"site": "O7", "mean": -1.78, "tensor": [[-1.66, -0.69, 0.06], [-0.69, -2.56, 0.48], [-0.04, 0.49, -1.13]]}]}, "structure": {"cell": {"a": 7.749, "b": 10.435, "c": 8.549, "beta": 104.76}, "sites": [["Cs", "4e", 0.1955, 0.1923, 0.0483], ["Mo", "4e", 0.2378, 0.6008, 0.2581], ["P", "4e", 0.1293, 0.5977, 0.8284], ["P", "4e", 0.4284, 0.6306, 0.6864], ["O", "4e", 0.0035, 0.0036, 0.7723], ["O", "4e", 0.0853, 0.7324, 0.7598], ["O", "4e", 0.144, 0.5895, 0.0062], ["O", "4e", 0.3217, 0.5594, 0.8022], ["O", "4e", 0.3229, 0.6028, 0.5155], ["O", "4e", 0.3858, 0.0734, 0.767], ["O", "4e", 0.4414, 0.7276, 0.2311]], "relaxed_in": "r²SCAN+U (U = 2.7 eV on Mo)", "starting_structure": "a calculated one from the Materials Project"}, "ground_state": {"method": "r²SCAN+U", "program": "dft", "energy_above_hull_meV_per_atom": 0, "magnetic_order": "antiferromagnetic"}, "run_times": {"this_property": ["HSE06 single point (44 atoms, 4 k-points, spin-polarised): 93 s on 16 vCPUs (Intel Xeon).", "HSE06 DFPT permittivity and Born charges with their ground state (44 atoms, 4 k-points, further k-points of its own for the field's response, spin-polarised): 9.4 min on 32 vCPUs (Intel Xeon).", "Together these used 5.4 vCPU-hours."]}}